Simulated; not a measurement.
{"formula": "BaEuH2I2", "space_group": "P4mm", "property": "refractive index and optical absorption", "method": {"name": "r²SCAN+rVV10 by independent particles, moved to HSE06's gap, without excitons, local fields, phonons or spin–orbit coupling", "program": "dft", "known_error": "We have no test on magnets, and in our tests on 54 other crystals with direct gaps over 1.2 eV, it missed the refractive index measured below the gap by 3% on average."}, "notes": ["The onsets share the error of HSE06's gap. In our tests on three rock-salt chalcogenides of divalent europium, HSE06's gap was 1 to 1.5 eV narrower than the measured one, and we have no test on its other compounds.", "The remaining notes are on the crystal's structure and ground state.", "r²SCAN can make the volume of a compound of divalent Eu 5% too small.", "r²SCAN puts europium's filled 4f states too high, so the real gap may be much wider than r²SCAN's.", "With spin–orbit coupling a gap in r²SCAN+rVV10 is usually too narrow, so it needn't be nearer the real one than the gap without.", "r²SCAN+rVV10 can choose the wrong magnetic order, or give one to a crystal that really has none."], "caution": "Some of these results are doubtful; see the notes after them.", "structure": {"cell": {"a": 4.499, "c": 7.762}, "sites": [["Ba", "1a", 0, 0, 0], ["Eu", "1b", 0.5, 0.5, 0.3369], ["H", "2c", 0.5, 0, 0.1801], ["I", "1a", 0, 0, 0.5006], ["I", "1b", 0.5, 0.5, 0.8156]], "relaxed_in": "r²SCAN+rVV10", "starting_structure": "a calculated one from the Open Quantum Materials Database"}, "values": {"refractive_index_at_long_wavelengths": 2.03, "electronic_permittivity": 4.13, "refractive_index_at_589_nm": 2.09, "refractive_index_at_589_nm_by_polarisation": {"across c": 2.09, "along c": 2.1}, "birefringence_at_long_wavelengths": 0.004, "birefringence_at_589_nm": 0.012, "abbe_number": 20, "onset_of_direct_absorption_at_1_per_μm_eV": 3.11, "onset_above_band_gap_eV": 0.25, "onset_of_direct_absorption_at_10_per_μm_eV": 3.99, "direct_absorption_at_589_nm_per_μm": 0, "efficiency_of_an_ideal_solar_cell_0.5_μm_thick_by_direct_absorption_percent": 3.8}, "ground_state": {"method": "r²SCAN+rVV10", "program": "dft", "energy_above_hull_meV_per_atom": 29, "magnetic_order": "antiferromagnetic"}, "notes_on_the_results": {"notes": ["Every transition is moved up by 1.91 eV, which makes the least direct gap 2.92 eV, as in HSE06. The band gap in HSE06 is 2.85 eV, and without phonons nothing is absorbed between the two.", "The transition across r²SCAN+rVV10's least direct gap is weak: its Kane energy 2|p|²/m is 0.04 eV, as a mean over polarisations (0.06 across c and 0.00 along c). That is summed over the 2 transitions within about 0.03 eV of the lowest. No transition at that point up to 3.0 eV higher has a mean Kane energy of 1 eV.", "The polarisations' onsets lie close together: their spread, from where one reaches 1 per μm to where all do, is 0.05 eV.", "Up to 10 eV, the mean ε₂, smoothed by 0.1 eV, has peaks of 1.2 at 4.1 eV and 8.6 at 7.3 eV.", "Sunlight (AM1.5G) offers 2.7 mA/cm² above the band gap of 2.85 eV, of which a film 500 nm thick on a mirror, with no reflection at its front, absorbs 1.6 by direct transitions. With only the radiative loss of a perfect absorber with that gap, a film's efficiency would be 3.8%. That is as uncertain as the absorption near the edge.", "The shift exceeds the gap that it corrects, so the strength of the absorption near the edge is uncertain. Where that absorption is strong, the index is uncertain too, even at long wavelengths. In a magnet one shift for all transitions is crude, and those within an ion's own shell, which colour many such crystals, are missing. If p, d or f levels of I form a band edge, spin–orbit coupling mixes them, which can brighten a weak or forbidden transition, though not one that parity forbids. r²SCAN+rVV10 misplaces the f levels of Eu, so the transitions from or to them are unreliable.", "Spin–orbit coupling, which is left out, narrows the band gap by an estimated 0.28 eV, and may move the onsets by as much. The Abbe number would be lower, with the edge so near to blue light.", "The remaining notes are on the crystal's structure and ground state.", "The crystal's strongest bonds, judged by their lengths, formed layers before its relaxation, and now form a three-dimensional network."]}, "run_times": {"this_property": ["HSE06 single point (12 atoms, 32 k-points, spin-polarised): 46 s on 16 vCPUs (Intel Xeon).", "r²SCAN+rVV10 single point with independent-particle optics (12 atoms, 144 k-points, 36-point k-mesh for the optics, 154 bands, k·p interpolation between the k-points, spin-polarised): 35 s on 16 vCPUs (Intel Xeon).", "r²SCAN+rVV10 single point with independent-particle optics (12 atoms, 144 k-points, 1 k-point for the optics, 53 empty bands, spin-polarised): 17 s on 16 vCPUs (AMD EPYC).", "Together these used 26 vCPU-minutes."]}}